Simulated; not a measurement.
{"formula": "Tl2Au4S3", "space_group": "Pmmn", "property": "effective masses", "method": {"name": "r²SCAN without spin–orbit coupling or phonons, as the bare bands' conductivity masses, averaged over each edge's carriers at 300 K", "program": "The DFT code and BoltzTraP2 26.3.1", "known_error": "Without spin–orbit coupling, masses in compounds of Tl, Pb, Bi, Po or At can be far off, and in our tests on two lead chalcogenides were about four times the measured ones or more."}, "notes": ["A carrier's mass is the harmonic mean over directions.", "The distance to the next band is the least at one k-point, among the states within 0.1 eV of the edge.", "Spin–orbit coupling on its heavy atoms can change the masses markedly.", "The remaining notes are on the crystal's structure and ground state.", "The gap in r²SCAN is typically 20 to 30% too narrow, by our tests.", "With spin–orbit coupling a gap in r²SCAN is usually too narrow, so it needn't be nearer the real one than the gap without."], "caution": "The crystal's structure or ground state is in some doubt; see the notes after the results.", "values": {"electron_mass_mₑ": 0.39, "electron_masses_by_direction_mₑ": {"along a": 0.23, "along c": 0.47, "along b": 0.83}, "electron_density_of_states_mass_mₑ": 0.4, "effective_density_of_conduction_states_at_300_K_per_cm3": 6.5e+18, "conduction_bottom_at": "Γ", "distance_to_the_next_conduction_band_eV": 0.11, "hole_mass_mₑ": 0.4, "hole_masses_by_direction_mₑ": {"along c": 0.2, "along a": 0.72, "along b": 0.94}, "hole_density_of_states_mass_mₑ": 0.47, "effective_density_of_valence_states_at_300_K_per_cm3": 8e+18, "valence_top_at": "Γ", "distance_to_the_next_valence_band_eV": 0.07}, "structure": {"origin_choice": 2, "cell": {"a": 7.574, "b": 12.181, "c": 4.804}, "sites": [["Tl", "4f", 0.5257, 0.25, 0.2615], ["Au", "4c", 0, 0, 0], ["Au", "4e", 0.25, 0.0918, 0.5551], ["S", "2a", 0.25, 0.25, 0.8245], ["S", "4e", 0.25, 0.5568, 0.2487]], "relaxed_in": "r²SCAN", "starting_structure": "a measured one from the Crystallography Open Database"}, "ground_state": {"method": "r²SCAN", "program": "dft", "energy_above_hull_meV_per_atom": 0, "magnetic_order": "none"}, "notes_on_the_results": {"notes": ["The remaining notes are on the crystal's structure and ground state.", "Its volume ends 6% larger than in the measured structure from which it began, which is beyond the usual error."]}, "run_times": {"this_property": ["r²SCAN single point with band energies, 6 runs (18 atoms, 24 k-points): from 11 s (bands at 32 k-points) to 30 s (bands at 320 k-points) on 16 vCPUs (AMD EPYC), summing to 2.4 min.", "BoltzTraP2, band interpolation and Boltzmann transport (18 atoms, 8 bands, 614 irreducible k-points): 21 s on 4 vCPUs (AMD EPYC).", "Together these used 40 vCPU-minutes."]}}